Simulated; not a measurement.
{"formula": "La8Ag2Zn", "space_group": "C2/m", "property": "Bader charges", "method": {"name": "r²SCAN, with Bader's analysis of the density", "program": "our DFT code", "known_error": "In our tests on over 100 crystals, our DFT code's and VASP's mean charges of an element differed by 0.01 e in the median, and by about 0.3 e at most, in perchlorates, where our DFT code's match a calculation with all the electrons."}, "notes": ["Sites are numbered by element in the order of the structure's list, and are given only where an element's atoms differ by 0.05 e or more.", "A Bader charge is not an oxidation state: in a salt it's usually smaller, and in an alloy it also counts how the atoms share the space.", "Our own script averages the atoms' charges, and gives any maximum of the density on a bond between two like atoms of a non-metal or metalloid to those atoms.", "Electrons between the atoms, as in an electride, count as an atom's unless the density has a maximum there."], "structure": {"cell": {"a": 19.068, "b": 5.374, "c": 7.195, "beta": 109.46}, "sites": [["La", "4i", 0.0872, 0, 0.4676], ["La", "4i", 0.1694, 0, 1.0052], ["La", "4i", 0.302, 0, 0.6744], ["La", "4i", 0.4808, 0, 0.2187], ["Ag", "4i", 0.3289, 0, 0.2722], ["Zn", "2a", 0, 0, 0]], "relaxed_in": "r²SCAN", "starting_structure": "a calculated one from the Alexandria database"}, "values": {"mean_charges_e": {"La": 0.65, "Ag": -1.77, "Zn": -1.67}, "charges_of_unlike_sites_e": {"La1": 0.45, "La2": 0.86, "La3": 0.61, "La4": 0.69}, "mean_basin_volumes_Å3": {"La": 30.8, "Ag": 34.3, "Zn": 32.6}}, "ground_state": {"method": "r²SCAN", "program": "our DFT code", "energy_above_hull_meV_per_atom": 10, "magnetic_order": "none"}, "run_times": {"this_property": ["Our DFT code, r²SCAN single point with Bader charges (11 atoms, 240 k-points): 25 s on 16 vCPUs (AMD EPYC)."]}}